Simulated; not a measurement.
{"formula": "NiPdNpO6", "space_group": "P-31c", "property": "magnetic ground state among collinear orders", "method": {"name": "r²SCAN+U (U = 2.4 eV on Ni)", "program": "dft", "known_error": "On oxides and halides with a U in our tests, it told rightly whether a magnet has a net moment or is an antiferromagnet in 158 of 184, missed measured ordered moments by 0.3 μB on average, and gave an order to 10 of 11 that really have none."}, "notes": ["The moments are spins alone, and a site's is that within a sphere whose radius is about 0.4 of its atom's shortest bond.", "The values with spin–orbit coupling rest on a further run, with no atom moved and the spins started along c. All the others leave it out. A small change in an actinide's spin doesn't show that the coupling matters little.", "A partly filled 5f shell has several states in r²SCAN, and a calculation can end in one that is up to 0.1 eV per atom above the lowest, with another gap and another ranking of the magnetic orders.", "The moments on neptunium are the spins alone, without the orbital moment, which opposes the spin and is usually as large or larger. The real moments on neptunium, and their order, may be quite different, or they may vanish.", "r²SCAN puts the filled 5f levels of neptunium too high and the empty ones too low, so the real gap may be much wider than r²SCAN's, as it was by 1.5 to 2 eV in our tests of three dioxides."], "caution": "Some of these results are doubtful; see the notes after them.", "structure": {"cell": {"a": 5.176, "c": 8.959}, "sites": [["Ni", "2b", 0, 0, 0], ["Pd", "2c", "1/3", "2/3", 0.25], ["Np", "2d", "2/3", "1/3", 0.25], ["O", "12i", 0.0081, 0.3403, 0.1275]], "relaxed_in": "r²SCAN+U (U = 2.4 eV on Ni)", "starting_structure": "a calculated one from the Alexandria database"}, "values": {"magnetic_order": "ferromagnetic", "kind_of_order_is_decided_in_this_method": true, "net_moment_μB_per_formula_unit": 3.0, "magnetisation_T": 0.34, "site_moments_μB": {"Ni": 1.69, "Np": 1.07}, "with_spin_orbit": {"sizes_of_spin_moments_μB": {"Ni": 1.69, "Np": 0.99}, "net_spin_moment_μB_per_formula_unit": 2.93}, "without_it_on_the_same_k_points": {"sizes_of_spin_moments_μB": {"Ni": 1.69, "Np": 1.07}, "net_spin_moment_μB_per_formula_unit": 3.0}, "list_of_orders": [{"order": "parallel spins", "energy_meV_per_magnetic_atom": 0}, {"order": "spins opposed in 1/3 of the Ni–Np pairs at 3.73 Å, none of the Ni–Ni pairs at 4.48 Å and 2/3 of the Np–Np pairs at 5.39 Å", "energy_meV_per_magnetic_atom": 4.5}, {"order": "spins opposed in half of the Ni–Np pairs at 3.73 Å, all of the Ni–Ni pairs at 4.48 Å and none of the Np–Np pairs at 5.39 Å", "energy_meV_per_magnetic_atom": 4.6}, {"order": "Ni opposed to Np (spins opposed in all of the Ni–Np pairs at 3.73 Å, none of the Ni–Ni pairs at 4.48 Å and none of the Np–Np pairs at 5.39 Å)", "energy_meV_per_magnetic_atom": 19.8}]}, "ground_state": {"method": "r²SCAN+U", "program": "dft", "energy_above_hull_meV_per_atom": 55}, "notes_on_the_results": {"notes": ["By their coarse meshes of k-points, the list's energies can be several meV off.", "This is the lowest state found from nine collinear starts. The list's distances and energies, per Ni or Np atom, are from rougher runs with fewer k-points, on the structure relaxed from parallel spins. The list leaves out further states, from +4.7 up."]}}